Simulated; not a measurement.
{"formula": "CaB4O7", "space_group": "Pmn2_1", "property": "point defect", "of": {"defect": "F on O's site", "site": ["O", "2a", 0, 0.7831, 0.6033]}, "method": {"name": "HSE06 supercell at one k-point, with the atoms held where r²SCAN left them after a search in PBEsol, and corrected for its size", "program": "VASP 6.6.1, with our DFT code for the band gap and the permittivities, and pydefect 0.10.1 for the correction"}, "notes": ["The study in r²SCAN has these doubts. A charge more negative than −1 would be unusual for this defect, and isn't counted. Its last electrons may be trapped on the host's atoms beside it. Whether a charge more negative than −1 is stable isn't known, since that turns on an energy that this method can't give. The hybrid ran only on its structures, so a level beside a charge of −2 isn't settled here either.", "Only the nearest neighbours are listed, so longer bonds may be left out.", "The remaining notes are on the crystal's structure and ground state.", "A real form can lie above another if it is made at high pressure or temperature. DFT can also misrank two forms, as r²SCAN puts rutile above anatase, and hcp Co above bcc.", "The gap in r²SCAN is typically 20 to 30% too narrow, by our tests."], "caution": "Some of these results are doubtful; see the notes after them.", "structure": {"cell": {"a": 10.583, "b": 4.367, "c": 4.192}, "sites": [["Ca", "2a", 0, 0.1955, 0], ["B", "4b", 0.1206, 0.6731, 0.4933], ["B", "4b", 0.2493, 0.8218, 0.0164], ["O", "2a", 0, 0.7831, 0.6033], ["O", "4b", 0.1336, 0.7229, 0.1529], ["O", "4b", 0.1378, 0.3522, 0.5704], ["O", "4b", 0.2251, 0.8629, 0.6571]], "relaxed_in": "r²SCAN", "starting_structure": "a calculated one from the Materials Project"}, "values": {"host_band_gap_eV": 8.59, "stable_charges": [1, -1], "further_charges_may_be_stable": true, "transition_levels": [{"charges": "+1/-1", "above_valence_band_eV": 5.72, "below_conduction_band_eV": 2.87}]}, "ground_state": {"method": "r²SCAN", "program": "our DFT code", "energy_above_hull_meV_per_atom": 6, "magnetic_order": "none"}, "notes_on_the_results": {"notes": ["Charges from +1 to −3 were calculated, in a supercell of 120 atoms whose images lie 9.5 Å apart. There, at one mean-value k-point, away from Γ, VASP relaxed 20 defect structures with PBEsol, and then, with r²SCAN, the best at each charge that the defect held. A relaxation stops, often at its first step in the second functional, once it is predicted to gain under 4 meV more in the first or 8 meV in the second, and that gain is counted. One that runs out of steps may have up to 50 meV left. The size correction (after Kumagai and Oba) uses a static permittivity of 9.9 to 13.5 by axis. Of three sites it is on the one that is lowest at a charge of +1, by 0.16 and 0.88 eV in PBEsol. Its other charges were started only there, and on another site its levels may differ. Of the four sites that O has, only three were calculated.", "VASP then ran HSE06 on five of the defect's structures and on the perfect cell, with the atoms held. Those are the states that were stable in r²SCAN or might become so, and the hybrid hasn't tested any other charge. The valence-band top is the perfect cell's highest level, moved by r²SCAN's step from its k-point to the true top, and the gap of 8.6 eV is HSE06's by our DFT code.", "As the Fermi level rises through the gap, the defect's charge seems to go from +1 to −1, then −2, then −3. (+1/−1) lies 5.72 eV above the valence-band top and 2.87 eV below the conduction-band bottom. It takes more than one electron at once (negative U), and there the charge 0 lies 1.25 eV higher. (−1/−2) isn't settled, and came out 6.88 eV above the valence-band top and 1.71 eV below the conduction-band bottom. (−2/−3) isn't settled, and came out 7.03 eV above the valence-band top and 1.55 eV below the conduction-band bottom.", "Counting from the valence-band top, the study from r²SCAN's energies, in the same gap, has (+1/−1) at 5.68 eV; (−1/−2) at 6.84 eV; (−2/−3) at 7.23 eV. Not all of that study's levels are settled.", "At a charge of +1, it has 2 B at 1.62 Å, where O had 2 B at 1.44 Å. At a charge of −1, it has 2 B at 1.55 to 2.08 Å and 1 Ca at 2.25 Å, where O had 2 B at 1.44 Å and 1 Ca at 2.45 Å, and lies 0.4 Å off the site, and 2 B atoms have moved 0.7 to 0.9 Å off their sites. At a charge of −2, with one unpaired electron and 52% of the atoms' spin on one B, it has 1 B at 1.52 Å and 1 Ca at 2.21 Å, where O had 2 B at 1.44 Å (of which 1 B is now 2.35 Å away), and lies 0.4 Å off the site, and one B atom has moved 1.2 Å off its site. At a charge of −3, it has 2 Ca at 1.96 to 2.07 Å and 1 O at 2.39 Å, where O had 2 B at 1.44 Å (of which 2 B are now 2.58 Å away), and lies 1.8 Å off the site, and one Ca atom has moved 1.1 Å towards the defect's site.", "HSE06 often makes so wide a gap too narrow, by a few tenths of an eV or, in the widest, by over 2 eV, so levels may lie further from one edge or both than is given, and one just inside the true gap may be missed.", "The remaining notes are on the crystal's structure and ground state.", "The crystal lies 6 meV per atom above another structure of this formula, one from the Materials Project in space group P2_1/c."], "on_the_method": {"known_error": "Twenty donors' levels were 0.13 eV from measured ones on average, but the eight deeper than 0.1 eV were 0.3 off and the worst 1.2."}}, "run_times": {"this_property": ["Our DFT code, r²SCAN single point (24 atoms, 60 k-points): 12 s on 4 vCPUs (AMD EPYC).", "Our DFT code, HSE06 single point with band energies (24 atoms, 36 k-points, bands at 2 k-points): 41 s on 16 vCPUs (AMD EPYC).", "Our DFT code, r²SCAN single point with band energies (24 atoms, 147 k-points, bands at 4 k-points): 20 s on 4 vCPUs (AMD EPYC).", "Our DFT code, r²SCAN DFPT Γ-point phonons, permittivity and Born charges with their ground state (24 atoms, 60 k-points, further k-points of its own for the field's response): 46 s on 16 vCPUs (AMD EPYC).", "pydefect, finite-size charge corrections, 25 runs: 2 to 3 s each on 4 vCPUs (AMD EPYC), summing to 57 s.", "Its runs, timed or not, include those on the perfect crystal, and the semilocal search for the defect's structures."]}}